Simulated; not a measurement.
{"formula": "HgIn4I2Cl2", "space_group": "C2/m", "property": "electric field gradients and quadrupole couplings", "method": {"name": "r²SCAN+rVV10", "program": "dft", "known_error": "These runs use's own PAW data, which differ from the ground state's."}, "notes": ["The gradients are for atoms at rest. Vzz is the tensor's principal value of largest size. A coupling is the size of eQVzz/h, for the isotope's tabulated quadrupole moment Q (Stone, IAEA, INDC(NDS)-0833, 2021). A site's number counts its element's sites in the structure's order.", "Spin–orbit coupling is left out, which can move the gradients at and beside Hg, In and I. In our tests it moved some heavy elements' by next to nothing, and Bi's in Bi₂Se₃ by over half.", "We haven't compared a gradient at Hg with measurement, so the known error doesn't cover it."], "caution": "Some of these results are doubtful; see the notes after them.", "structure": {"cell": {"a": 20.671, "b": 4.631, "c": 6.397, "beta": 106.07}, "sites": [["Hg", "2a", 0, 0, 0], ["In", "4i", 0.2565, 0, 0.3045], ["In", "4i", 0.4525, 0, 0.2411], ["I", "4i", 0.1116, 0, 0.5326], ["Cl", "4i", 0.3211, 0, 0.9516]], "relaxed_in": "r²SCAN+rVV10", "starting_structure": "a calculated one from the Alexandria database"}, "values": {"sites": {"Hg": {"Vzz_1e21_V_per_m2": 13.5, "asymmetry": 0.89, "Vzz_axis": "at 74° to its shortest bond (to In)", "isotope": "201Hg", "quadrupole_coupling_size_MHz": 126, "highest_NQR_line_MHz": 70.9}, "In1": {"Vzz_1e21_V_per_m2": -2.68, "asymmetry": 0.94, "isotope": "115In", "quadrupole_coupling_size_MHz": 50.0, "highest_NQR_line_MHz": 7.7}, "In2": {"Vzz_1e21_V_per_m2": 3.38, "asymmetry": 0.43, "isotope": "115In", "quadrupole_coupling_size_MHz": 63.1, "highest_NQR_line_MHz": 10.4}, "I": {"Vzz_1e21_V_per_m2": -13.7, "asymmetry": 0.46, "isotope": "127I", "quadrupole_coupling_size_MHz": 228, "highest_NQR_line_MHz": 65.9}, "Cl": {"Vzz_1e21_V_per_m2": 3.43, "asymmetry": 0.19, "isotope": "35Cl", "quadrupole_coupling_size_MHz": 6.78, "highest_NQR_line_MHz": 3.41}}}, "ground_state": {"method": "r²SCAN+rVV10", "program": "dft", "energy_above_hull_meV_per_atom": 43, "magnetic_order": "none"}, "notes_on_the_results": {"notes": ["Where the asymmetry is near 1, Vzz's sign and axis say little.", "The remaining notes are on the crystal's structure and ground state.", "In r²SCAN+rVV10, a gap as narrow as this crystal's is often half the real one, or less."]}, "run_times": {"this_property": ["r²SCAN+rVV10 single point with electric field gradients (9 atoms, 128 k-points): 40 s on 4 vCPUs (Intel Xeon)."]}}